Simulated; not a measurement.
{"series": "β-Hydride elimination from iPr in M(iPr)(NMe2)3, in the gas", "what_changes": "the central atom, M", "about": "These values are gathered from the members' own records, and the series may have further members that aren't given here. A pair of members is compared in the methods that have both. The methods disagree on it if two put it in opposite orders, each by more than any stated margin, and it's otherwise too close to tell if one is within that margin. Signs are counted likewise. A percentage is null where the mean size is within the margin. Agreement between methods doesn't show that they're right.", "quantities": [{"quantity": "the reaction's enthalpy at 298 K, in kJ/mol", "methods_and_checks": ["Single points, in Gaussian bases, on PBE0-D3(BJ) structures, with shared vibrational and spin–orbit terms. CCSD(T) is in a triple-zeta basis, with MP2's correction to quadruple zeta. A member may never have been made. The check that follows covers only the members that are marked as within it. On 16 measured enthalpies of reductive elimination (of H2, CH4, SiH4 or a halogen, mostly from groups 13 and 14), ωB97M-V is off by a mean of 11 kJ/mol (3.7%), and passes the marks that were set beforehand."], "members": [{"member": "Ti(iPr)(NMe2)3", "ωB97M-V": 99.6, "PBE0-D3(BJ)": 113.8, "r²SCAN-D4": 106.4, "ωB97M(2)": 102.1, "CCSD(T)": 103.3}, {"member": "Zr(iPr)(NMe2)3", "ωB97M-V": 95.1, "PBE0-D3(BJ)": 109.4, "r²SCAN-D4": 101.0, "ωB97M(2)": 97.2, "CCSD(T)": 96.4}, {"member": "Hf(iPr)(NMe2)3", "ωB97M-V": 96.4, "PBE0-D3(BJ)": 108.7, "r²SCAN-D4": 100.3, "ωB97M(2)": 100.0, "CCSD(T)": 96.4}, {"member": "Si(iPr)(NMe2)3", "ωB97M-V": 116.3, "PBE0-D3(BJ)": 121.8, "r²SCAN-D4": 113.9, "ωB97M(2)": 114.3, "CCSD(T)": 110.8}, {"member": "Sn(iPr)(NMe2)3", "ωB97M-V": 101.8, "PBE0-D3(BJ)": 111.2, "r²SCAN-D4": 102.0, "ωB97M(2)": 104.2, "CCSD(T)": 103.6}], "agreement": {"margin": 4.0, "all methods": {"on_each_member's_sign": {"agree": 5, "disagree": 0}, "on_each_pair's_order": {"agree": 5, "disagree": 0, "too_close_to_tell": 5}}, "PBE0-D3(BJ) against ωB97M-V": {"on_each_member's_sign": {"agree": 5, "disagree": 0}, "on_each_pair's_order": {"agree": 5, "disagree": 0, "too_close_to_tell": 5}, "mean_difference": 11.1, "mean_absolute_difference_as_percent_of_the_mean_size": 10.9, "mean_absolute_difference_in_changes_between_members_as_percent_of_their_mean_size": 46.9}, "r²SCAN-D4 against ωB97M-V": {"on_each_member's_sign": {"agree": 5, "disagree": 0}, "on_each_pair's_order": {"agree": 5, "disagree": 0, "too_close_to_tell": 5}, "mean_difference": 2.88, "mean_absolute_difference_as_percent_of_the_mean_size": 3.8, "mean_absolute_difference_in_changes_between_members_as_percent_of_their_mean_size": 50.4}, "ωB97M(2) against ωB97M-V": {"on_each_member's_sign": {"agree": 5, "disagree": 0}, "on_each_pair's_order": {"agree": 7, "disagree": 0, "too_close_to_tell": 3}, "mean_difference": 1.72, "mean_absolute_difference_as_percent_of_the_mean_size": 2.5, "mean_absolute_difference_in_changes_between_members_as_percent_of_their_mean_size": 24.3}, "CCSD(T) against ωB97M-V": {"on_each_member's_sign": {"agree": 5, "disagree": 0}, "on_each_pair's_order": {"agree": 7, "disagree": 0, "too_close_to_tell": 3}, "mean_difference": 0.26, "mean_absolute_difference_as_percent_of_the_mean_size": 2.4, "mean_absolute_difference_in_changes_between_members_as_percent_of_their_mean_size": 42.3}}}, {"quantity": "the saddle point's enthalpy over the separate reactants at 298 K, in kJ/mol", "methods_and_checks": ["Single points, in Gaussian bases, on PBE0-D3(BJ) structures, with shared vibrational and spin–orbit terms. CCSD(T) is in a triple-zeta basis, with MP2's correction to quadruple zeta. A member may never have been made. The check that follows covers only the members that are marked as within it. A check on 9 measured activation energies (of β-hydride elimination from alkyls of B, Al and Ga, and of the decay of SiH4, Si2H6 and GeH4) missed its marks, as only 5 gave a saddle in PBE0. With ωB97M-V added for such saddles, 9 of the same cases give one, and ωB97M-V is off by a mean of 10 kJ/mol (6.3%), and most on Si2H6, whose saddle lies under its products. Its changes between like molecules are 83% off, and too few are clear for a verdict."], "members": [{"member": "Ti(iPr)(NMe2)3", "ωB97M-V": 146.6, "PBE0-D3(BJ)": 147.2, "r²SCAN-D4": 139.9, "ωB97M(2)": 145.6, "CCSD(T)": 144.9}, {"member": "Zr(iPr)(NMe2)3", "ωB97M-V": 123.5, "PBE0-D3(BJ)": 125.6, "r²SCAN-D4": 118.7, "ωB97M(2)": 126.7, "CCSD(T)": 126.1}, {"member": "Hf(iPr)(NMe2)3", "ωB97M-V": 135.6, "PBE0-D3(BJ)": 136.2, "r²SCAN-D4": 127.0, "ωB97M(2)": 136.8, "CCSD(T)": 137.6}, {"member": "Si(iPr)(NMe2)3", "ωB97M-V": 356.7, "PBE0-D3(BJ)": 344.6, "r²SCAN-D4": 334.5, "ωB97M(2)": 359.1, "CCSD(T)": 357.1}, {"member": "Sn(iPr)(NMe2)3", "ωB97M-V": 301.1, "PBE0-D3(BJ)": 291.1, "r²SCAN-D4": 274.3, "ωB97M(2)": 303.5, "CCSD(T)": 302.5}], "agreement": {"margin": 4.0, "all methods": {"on_each_member's_sign": {"agree": 5, "disagree": 0}, "on_each_pair's_order": {"agree": 10, "disagree": 0}}, "PBE0-D3(BJ) against ωB97M-V": {"on_each_member's_sign": {"agree": 5, "disagree": 0}, "on_each_pair's_order": {"agree": 10, "disagree": 0}, "mean_difference": -3.76, "mean_absolute_difference_as_percent_of_the_mean_size": 2.4, "mean_absolute_difference_in_changes_between_members_as_percent_of_their_mean_size": 6.2}, "r²SCAN-D4 against ωB97M-V": {"on_each_member's_sign": {"agree": 5, "disagree": 0}, "on_each_pair's_order": {"agree": 10, "disagree": 0}, "mean_difference": -13.8, "mean_absolute_difference_as_percent_of_the_mean_size": 6.5, "mean_absolute_difference_in_changes_between_members_as_percent_of_their_mean_size": 9.4}, "ωB97M(2) against ωB97M-V": {"on_each_member's_sign": {"agree": 5, "disagree": 0}, "on_each_pair's_order": {"agree": 10, "disagree": 0}, "mean_difference": 1.64, "mean_absolute_difference_as_percent_of_the_mean_size": 1.0, "mean_absolute_difference_in_changes_between_members_as_percent_of_their_mean_size": 1.5}, "CCSD(T) against ωB97M-V": {"on_each_member's_sign": {"agree": 5, "disagree": 0}, "on_each_pair's_order": {"agree": 10, "disagree": 0}, "mean_difference": 0.94, "mean_absolute_difference_as_percent_of_the_mean_size": 0.8, "mean_absolute_difference_in_changes_between_members_as_percent_of_their_mean_size": 1.6}}}]}